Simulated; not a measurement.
{"formula": "CsRuHBr6", "space_group": "P-1", "property": "magnetic ground state among collinear orders", "method": {"name": "r²SCAN+rVV10", "program": "dft", "known_error": "On insulators without a U in our tests, it told rightly whether a magnet has a net moment or is an antiferromagnet in 124 of 135, missed measured ordered moments by 0.4 μB on average, and gave an order to 9 of 22 that really have none. Its competing phases and elements may have used any of our builds. Put on one zero, their energies agreed within 0.13 meV per atom in nine of ten, but about one magnetic run in fifty ended in another state."}, "notes": ["The moments are spins alone, and a site's is that within a sphere whose radius is about 0.4 of its atom's shortest bond. That holds only a third to three quarters of a 4d or 5d ion's spin.", "A label such as Br2 counts that element's sites, in the structure's order.", "Without a U, the gap in r²SCAN+rVV10 of a compound with moments on an open d shell can be several times too narrow."], "caution": "Some of these results are doubtful; see the notes after them.", "values": {"magnetic_order": "antiferromagnetic", "kind_of_order_is_decided_in_this_method": true, "net_moment_μB_per_formula_unit": 0.0, "site_moments_μB": {"Ru": [1.31, -1.31], "Br2": [0.06, -0.06], "Br3": [0.05, -0.05]}, "list_of_orders": [{"order": "the ground state's order (spins opposed in all of the Ru–Ru pairs at 6.36 Å, all at 6.81 Å and all at 6.91 Å)", "energy_meV_per_magnetic_atom": -6.9}, {"order": "spins opposed in all of the Ru–Ru pairs at 6.36 Å, all at 6.81 Å and half at 6.91 Å", "energy_meV_per_magnetic_atom": -6.8}, {"order": "spins opposed in all of the Ru–Ru pairs at 6.36 Å, all at 6.81 Å and none at 6.91 Å", "energy_meV_per_magnetic_atom": -6.5}, {"order": "spins opposed in all of the Ru–Ru pairs at 6.36 Å, none at 6.81 Å and all at 6.91 Å", "energy_meV_per_magnetic_atom": -3.3}, {"order": "parallel spins", "energy_meV_per_magnetic_atom": 0}]}, "structure": {"cell": {"a": 6.353, "b": 6.831, "c": 6.884, "alpha": 83.61, "beta": 88.37, "gamma": 64.71}, "sites": [["Cs", "1a", 0, 0, 0], ["Ru", "1h", 0.5, 0.5, 0.5], ["H", "1g", 0, 0.5, 0.5], ["Br", "2i", 0.0687, 0.7078, 0.5401], ["Br", "2i", 0.4177, 0.371, 0.2022], ["Br", "2i", 0.4859, 0.1806, 0.7005]], "relaxed_in": "r²SCAN+rVV10", "starting_structure": "a calculated one from the Alexandria database"}, "ground_state": {"method": "r²SCAN+rVV10", "program": "dft", "energy_above_hull_meV_per_atom": 51}, "notes_on_the_results": {"notes": ["By their coarse meshes of k-points, the list's energies can be several meV off.", "The crystal's relaxation began in space group P1 with 9 atoms in the primitive cell, and ended within 0.03 Å of the higher symmetry of space group P-1.", "Spins are opposed in all of the Ru–Ru pairs at 6.35 Å and in all at 6.83 Å. The spins form alternating (111) layers, 4.5 Å apart. With its spins parallel, the net moment is 2.00 μB per formula unit, which counts the spin outside the spheres too.", "This is the lowest state found from 14 collinear starts. The list's distances and energies, per Ru, are from rougher runs with fewer k-points, on the structure relaxed from parallel spins. With the two compared states relaxed and with the full k-points, this state lies 7.8 meV per Ru below parallel spins. The list leaves out further states, from −2.9 up.", "The ground state leaves out spin–orbit coupling, which is strong on Ru, and can change or remove the moments, and with them the order and any gap."]}}